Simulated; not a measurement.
{"formula": "CoP", "space_group": "Pnma", "property": "the elastic constants, and the bulk, shear and Young's moduli", "method": {"name": "small strains, starting from the crystal as relaxed in r²SCAN", "program": "our DFT code", "run_in": "r²SCAN", "as_run": ["Our DFT code strained the relaxed crystal, in r²SCAN."], "in_general": "The cell is strained slightly along each independent direction, its atoms are relaxed, and the elastic constants are read from the stresses, in the ground state's own method and magnetic order. The moduli are Hill's means for a dense polycrystal at 0 K. They say how a perfect crystal gives at first, and nothing of when it yields or breaks. Our DFT code, VASP or ABINIT gives the forces and stresses, and our own scripts fit the constants to them. Outside our DFT code they also relax the atoms, and they correct VASP's stress for its cutoff."}, "notes": ["Our DFT code strained the relaxed crystal, in r²SCAN."], "structure": {"cell": {"a": 5.004, "b": 3.259, "c": 5.546}, "sites": [["Co", "4c", -0.0015, 0.25, 0.2014], ["P", "4c", 0.1923, 0.25, 0.581]], "relaxed_in": "r²SCAN", "starting_structure": "a measured one from the Crystallography Open Database"}, "values": {"bulk_modulus_in_GPa": 200, "shear_modulus_in_GPa": 118, "Young's_modulus_in_GPa": 296}, "notes_on_the_results": {"notes": ["Elastic constants in GPa (atoms relaxed under strains of about 2%, x along a and y in the plane of a and b): C₁₁ = 381, C₁₂ = 125, C₁₃ = 115, C₂₂ = 335, C₂₃ = 137, C₃₃ = 328, C₄₄ = 109, C₅₅ = 143, C₆₆ = 121.", "A polycrystal, by Hill's mean: bulk modulus 200 GPa, shear modulus 118 GPa, Young's modulus 296 GPa, Poisson's ratio 0.25."]}, "run_times": {"this_calculation": ["Our DFT code, r²SCAN relaxation in a fixed cell for the elastic constants, 5 runs (8 atoms, 3,528 k-points, spin-polarised): from 3.7 min (5 steps) to 5.5 min (6 steps) on 16 vCPUs (AMD EPYC), summing to 24 min.", "Our DFT code, r²SCAN relaxation in a fixed cell for the elastic constants, 2 runs (8 atoms, 3,528 k-points, spin-polarised): 57 s (3 steps) and 2.8 min (6 steps) on one H100 GPU.", "Together these used 6.4 vCPU-hours and 3.7 min of an H100."]}}